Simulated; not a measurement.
{"formula": "Cs3CaSn2Br9", "space_group": "P-3m1", "property": "effective masses", "method": {"name": "r²SCAN+rVV10 without spin–orbit coupling or phonons, as the bare bands' conductivity masses, averaged over each edge's carriers at 300 K", "program": "The DFT code and BoltzTraP2 26.3.1", "known_error": "In our tests against HSE06 with spin–orbit coupling, r²SCAN's mean masses were 8% off for the electrons of 12 semiconductors and 13% off for the holes of nine, which were mostly too light."}, "notes": ["A carrier's mass is the harmonic mean over directions.", "The distance to the next band is the least at one k-point, among the states within 0.1 eV of the edge.", "Spin–orbit coupling on its heavy atoms can change the masses markedly.", "The remaining notes are on the crystal's structure and ground state.", "The gap of a halide in r²SCAN+rVV10 is typically 25 to 35% too narrow, by our tests.", "With spin–orbit coupling a gap in r²SCAN+rVV10 is usually too narrow, so it needn't be nearer the real one than the gap without."], "values": {"electron_mass_mₑ": 0.49, "electron_masses_by_direction_mₑ": {"in the ab plane": 0.42, "along c": 0.73}, "electron_density_of_states_mass_mₑ": 0.45, "effective_density_of_conduction_states_at_300_K_per_cm3": 7.5e+18, "conduction_bottom_at": "Γ", "distance_to_the_next_conduction_band_eV": 0.17, "hole_mass_mₑ": 0.56, "hole_masses_by_direction_mₑ": {"in the ab plane": 0.65, "along c": 0.44}, "hole_density_of_states_mass_mₑ": 0.53, "effective_density_of_valence_states_at_300_K_per_cm3": 9.6e+18, "valence_top_at": "Γ", "distance_to_the_next_valence_band_eV": 1.76}, "structure": {"cell": {"a": 8.133, "c": 9.961}, "sites": [["Cs", "1a", 0, 0, 0], ["Cs", "2d", "1/3", "2/3", 0.3362], ["Ca", "1b", 0, 0, 0.5], ["Sn", "2d", "1/3", "2/3", 0.8321], ["Br", "3e", 0.5, 0, 0], ["Br", "6i", 0.1641, 0.8359, 0.6639]], "relaxed_in": "r²SCAN+rVV10", "starting_structure": "a calculated one from the Alexandria database"}, "ground_state": {"method": "r²SCAN+rVV10", "program": "dft", "energy_above_hull_meV_per_atom": 18, "magnetic_order": "none"}, "run_times": {"this_property": ["r²SCAN+rVV10 single point with band energies, 5 runs (15 atoms, 18 k-points): from 17 s (bands at 67 k-points) to 44 s (bands at 320 k-points) on 16 vCPUs (Intel Xeon), summing to 2.3 min.", "BoltzTraP2, band interpolation and Boltzmann transport (15 atoms, 4 bands, 148 irreducible k-points): 4 s on 4 vCPUs (AMD EPYC).", "Together these used 37 vCPU-minutes."]}}